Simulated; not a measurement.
{"formula": "Cu2HgIn2S5", "space_group": "Cm", "property": "point defect", "of": {"defect": "Hg vacancy"}, "method": {"name": "r²SCAN supercell at one k-point, searched from several starting structures in PBEsol, corrected for its size, and set against HSE06's band edges", "program": "VASP 6.6.1, with our DFT code for the band edges and the permittivity, and pydefect 0.10.1 for the correction", "known_error": "This sort of defect wasn't checked systematically, but donors' levels deeper than 0.1 eV were 0.4 eV from measured ones on average, and anion vacancies' 0.6 eV; formation energies were 0.5 eV off for Schottky and Frenkel pairs, nearly all in halides, and a like calculation of neutral oxygen vacancies was 0.8 eV off; those tests had no host whose gap r²SCAN closes."}, "notes": ["Charges from +2 to −2 were calculated, in a supercell of 50 atoms whose images lie 9.7 Å apart. There, at one mean-value k-point, away from Γ, VASP relaxed 32 defect structures with PBEsol, and then, with r²SCAN, the best at each charge that the defect held. A relaxation stops, often at its first step in the second functional, once it is predicted to gain under 4 meV more in the first or 8 meV in the second, and that gain is counted. One that runs out of steps may have up to 50 meV left. The size correction (after Kumagai and Oba) uses a static permittivity of 13.9 to 15.8 by axis, from our DFT code's perturbation theory with r²SCAN. That functional gives this crystal next to no gap, so the permittivity is a rough one, from a coarse k-mesh that avoids the points of high symmetry.", "The remaining notes are on the crystal's structure and ground state.", "r²SCAN puts Cu's and Ag's filled d levels too high, so such a compound's gap is typically 0.6 to 1.1 eV too narrow, and can close."], "caution": "Some of these results are doubtful; see the notes after them.", "structure": {"cell": {"a": 20.693, "b": 3.966, "c": 5.594, "beta": 105.4}, "sites": [["Cu", "2a", 0, 0, 0], ["Cu", "2a", 0.1904, 0, 0.1943], ["Hg", "2a", 0.4031, 0, 0.4162], ["In", "2a", 0.5949, 0, 0.6054], ["In", "2a", 0.7924, 0, 0.8068], ["S", "2a", 0.0946, 0, 0.3321], ["S", "2a", 0.2857, 0, 0.526], ["S", "2a", 0.4997, 0, 0.7936], ["S", "2a", 0.6939, 0, 0.9818], ["S", "2a", 0.9012, 0, 0.1216]], "relaxed_in": "r²SCAN", "starting_structure": "a calculated one, made by putting other elements into a structure from the Materials Project or the Crystallography Open Database and relaxing it with the learned potential PET-OMat"}, "values": {"host_band_gap_eV": 0.74, "stable_charges": [0, -1, -2], "further_charges_may_be_stable": true, "transition_levels": [{"charges": "0/-1", "above_valence_band_eV": null, "below_conduction_band_eV": null}, {"charges": "-1/-2", "above_valence_band_eV": 0.7, "below_conduction_band_eV": 0.04}], "formation_energy_with_fermi_level_at_valence_band_top_eV": {"0": null, "-1": 1.2, "-2": 1.9}, "formation_energy_with_fermi_level_in_mid_gap_eV": 0.83, "growth_for_these_energies": {"favours_the_defect": "most", "chemical_potentials_from_elements_at_0_K_eV": {"Hg": -0.29}, "in_equilibrium_with": ["the phases into which the crystal would decompose, in its place", "solid HgS from the Materials Project", "solid CuInS₂ from the Materials Project", "solid Cu₂InS₃ from Alexandria", "solid HgIn₂S₄ from the Materials Project"]}, "opposite_growth": {"chemical_potentials_from_elements_at_0_K_eV": {"Hg": 0.0}, "in_equilibrium_with": ["the phases into which the crystal would decompose, in its place", "elemental Hg"], "adds_to_formation_energy_eV": 0.29}, "unpaired_electrons": {"-1": 1, "-2": 0}}, "ground_state": {"method": "r²SCAN", "program": "our DFT code", "energy_above_hull_meV_per_atom": 13, "magnetic_order": "none"}, "notes_on_the_results": {"notes": ["Aligned by the mean electrostatic potential, HSE06's valence-band top lies 0.61 eV below r²SCAN's, and its conduction-band bottom 0.13 eV above r²SCAN's, whose gap is 0.00 eV with the supercell's settings. Since its bands meet or nearly do, r²SCAN's edges needn't be the same states as HSE06's, so whatever rests on them is rough. Spin–orbit coupling is left out, and may narrow that gap by up to a few tenths of an eV. Unless it is said below, a deep level stays put while those edges move, so its depth changes by that edge's shift.", "The level (0/−1) isn't given: a further hole may well be held like the one before it, but this method can't show how deeply. It isn't known whether the defect can turn positive.", "At a charge of −2, its 4 nearest S (at first 2.49 to 2.66 Å away) move about 0.2 Å inwards. At a charge of −1, with one unpaired electron and 58% of the atoms' spin on three Cu and one S, its 4 nearest S (at first 2.49 to 2.66 Å away) move about 0.2 Å inwards.", "These energies put the crystal 13 meV per atom above its competing phases of other formulas, which is within the functional's error, so it is taken as level with them, which narrows the chemical potentials' range or fixes them.", "At a charge of 0 or above, the vacancy's holes can bond the anions around it in many ways. So further starting structures brought those anions together, or moved one towards the empty site. The most promising new structures, if any, were also relaxed in r²SCAN, and count where it finds them clearly lower. A still lower one isn't ruled out. That near the conduction-band bottom, and at so high a charge, (−1/−2) may not lie in the gap at all, given the error of the correction for the cell's size.", "These further numbers aren't settled. By r²SCAN's own states, at +2, +1, 0, −1 and −2, (0/−1) lies 0.84 eV inside the valence band.", "These numbers aren't settled, and are only for information. With the Fermi level at the valence-band top, the formation energy came out at 2.49 eV at a charge of +2 and 1.18 eV or less at 0. A bound isn't a run's energy, but that of the next charge with a weakly bound carrier added.", "With the Fermi level at the valence-band top, the formation energy is 2.34 eV at a charge of +1. By these runs that charge is never stable, and in a larger cell the defect may not keep it.", "The level (−1/−2) lies inside r²SCAN's own conduction band, and would leave the gap if it moved with that edge to HSE06's. The depth of the level (−1/−2) is nearly all the valence-band top's move to HSE06's and the size correction, so it may in truth be shallow."]}, "run_times": {"this_property": ["Our DFT code, r²SCAN single point (10 atoms, 40 k-points): 10 s on 4 vCPUs (AMD EPYC).", "Our DFT code, HSE06 single point with band energies, 2 runs (10 atoms, 100 k-points): 4.4 min (bands at 1 k-point) and 7.2 min (bands at 5 k-points) on 16 vCPUs (AMD EPYC).", "Our DFT code, HSE06 single point (10 atoms, 100 k-points): 3.1 min on 16 vCPUs (AMD EPYC).", "Our DFT code, r²SCAN single point with band energies (10 atoms, 100 k-points, bands at 4 k-points): 22 s on 4 vCPUs (AMD EPYC).", "Our DFT code, r²SCAN DFPT permittivity and Born charges with their ground state (10 atoms, 48 k-points): 2.5 min on 16 vCPUs (AMD EPYC).", "Our DFT code, r²SCAN DFPT Γ-point phonons with their ground state (10 atoms, 48 k-points): 17 min on 16 vCPUs (AMD EPYC).", "pydefect, finite-size charge corrections, 32 runs: 2 to 3 s each on 4 vCPUs, summing to 67 s.", "Its runs, timed or not, include those on the perfect crystal, and any on an element, but not those behind its hull of competing phases."]}}